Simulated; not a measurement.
{"formula": "Co2MnAl", "space_group": "P4/mmm", "property": "magnetocrystalline anisotropy and orbital moments", "method": {"name": "r²SCAN with spin–orbit coupling, in the projected form, by second variation, summed by tetrahedra", "program": "dft", "known_error": "On 20 ferromagnetic metals in our tests, given their measured structures and orders, it had the measured easy direction for 16 and the anisotropy constant within a factor of two for 10, but another order can reverse its sign. r²SCAN has no unique form for spins that can tilt. On 60 random magnets with small cells, in the DFT code but with smearing, older PAW data and coarser k-meshes, the spin–orbit part in its multicollinear form, which we trust less, differed from the projected form's by a median of 21%, and had the other sign for 6. In the projected form, second variation came within 10% of self-consistent runs for 56 of the 58 of those that had both."}, "notes": ["The anisotropy field is 2K/M, the magnetic hardness is √(K/μ₀M²), and the bound on the energy product is for a coercivity as large as that field.", "The anisotropy is for 0 K, and includes the dipolar energy. We haven't tested the orbital moments against measurements.", "The remaining notes are on the crystal's structure and ground state.", "r²SCAN puts the magnetic metals Cr, Fe and Co too low in energy beside many of their compounds, so one that has been made can seem unstable, most of all where that element is among its competing phases.", "r²SCAN can give a metal moments that are too large, or that the real one lacks, and can choose the wrong order."], "caution": "The crystal's structure or ground state is in some doubt; see the notes after the results.", "structure": {"cell": {"a": 3.991, "c": 2.851}, "sites": [["Co", "2e", 0, 0.5, 0.5], ["Mn", "1a", 0, 0, 0], ["Al", "1c", 0.5, 0.5, 0]], "relaxed_in": "r²SCAN", "starting_structure": "a calculated one from the Open Quantum Materials Database"}, "values": {"anisotropy_constant_MJ_per_m3": 0.4, "anisotropy_energy_meV_per_magnetic_atom": 0.038, "easy_axis": "c", "direction_is_clear_of_the_k_point_error": true, "anisotropy_field_T": 0.96, "magnetic_hardness_parameter": 0.68, "bound_on_the_energy_product_kJ_per_m3": 219, "spin_magnetisation_T": 1.05, "orbital_moments_μB": {"spins along c": {"Co": 0.008, "Mn": 0.019}, "spins along a": {"Co": 0.01, "Mn": 0.02}}}, "measured": ["Measured on Co2MnAl (Fm-3m): saturation magnetisation 0.988 T (bulk)."], "ground_state": {"method": "r²SCAN", "program": "dft", "energy_above_hull_meV_per_atom": 28, "magnetic_order": "ferromagnetic"}, "notes_on_the_results": {"notes": ["Spin–orbit coupling is added to the collinear state by second variation. In r²SCAN the spin moments within atomic spheres are Co 0.77, Mn 2.97, Al −0.10 μB. The magnetic atoms are taken to be those of Co and Mn.", "The easy axis is c. Spins at right angles to it, along a, cost 0.0379 meV per magnetic atom more, so K = 0.40 MJ/m³, to within about 0.02 from the k-points and how they are summed.", "In meV per magnetic atom, the energy along a less that along c is made of +0.0205 from spin–orbit coupling in second variation with smearing, +0.0022 from removing the smearing and +0.0152 from the dipolar fields between the atoms (without a sample's shape). Half the change in each element's spin–orbit energy is Co −0.0120, Mn +0.0310, Al +0.0002. That splits what two elements cause together equally between them, and would add up to the first part if second order were exact.", "Orbital moments are means over a site's atoms, projected on orthogonalised (Löwdin) atomic orbitals, in second variation, and positive where parallel to the atom's spin.", "The dipolar part is summed over the spin density of the run without spin–orbit coupling. It leaves out each atom's field on itself, taking an atom to be all the points that lie nearest to it. With touching spheres as the atoms, it would be +0.0146 meV per magnetic atom, in place of +0.0152.", "In its projected form, r²SCAN sees the spin density only along the direction that is being tested, so a tilt of the spins away from that direction has no exchange field.", "The finest k-mesh has 8,192 points. The directions' energies are summed on it by tetrahedra, which have no smearing but converge more slowly with the k-mesh. The density, the spin and orbital moments and the elements' shares have a Gaussian smearing of 0.1 eV. The PAW data and the cutoff, of 561 eV, are the defaults of the DFT code.", "The remaining notes are on the crystal's structure and ground state.", "Another structure of this formula, one from the Materials Project in space group Fm-3m, lies 20 meV per atom below the crystal."]}, "run_times": {"this_property": ["r²SCAN single point (4 atoms, 1,024 k-points, spin-polarised): 9 s on 4 vCPUs (Intel Xeon).", "NumPy and SciPy, dipolar sum over the spin density: 1 s on 4 vCPUs (Intel Xeon).", "r²SCAN single point with force-theorem magnetic anisotropy, continued from the converged state (4 atoms, 1,024 k-points, 8,192-point k-mesh for the non-self-consistent bands, spin-polarised): 70 s on 4 vCPUs (Intel Xeon).", "Together these used 5.3 vCPU-minutes."]}}